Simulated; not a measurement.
{"formula": "ZrTa14W", "space_group": "Cmmm", "property": "electric field gradients and quadrupole couplings", "method": {"name": "r²SCAN", "program": "dft", "known_error": "In our tests on 74 crystals, 83 quadrupole couplings of various elements lay typically 10% from the measured ones, and within 25% four times in five, though small ones can be far off."}, "notes": ["The gradients are for atoms at rest. Vzz is the tensor's principal value of largest size. A coupling is the size of eQVzz/h, for the isotope's tabulated quadrupole moment Q (Stone, IAEA, INDC(NDS)-0833, 2021). A site's number counts its element's sites in the structure's order.", "Spin–orbit coupling is left out, which can move the gradients at and beside Ta and W. In our tests it moved some heavy elements' by next to nothing, and Bi's in Bi₂Se₃ by over half.", "We haven't compared a gradient at W with measurement, so the known error doesn't cover it."], "caution": "Some of these results are doubtful; see the notes after them.", "structure": {"cell": {"a": 6.638, "b": 9.356, "c": 9.337}, "sites": [["Zr", "2a", 0, 0, 0], ["Ta", "2c", 0.5, 0, 0.5], ["Ta", "2d", 0, 0, 0.5], ["Ta", "4e", 0.25, 0.25, 0], ["Ta", "4f", 0.25, 0.25, 0.5], ["Ta", "8n", 0, 0.2468, 0.2516], ["Ta", "8o", 0.259, 0, 0.2495], ["W", "2b", 0.5, 0, 0]], "relaxed_in": "r²SCAN", "starting_structure": "a calculated one from the Alexandria database"}, "values": {"sites": {"Zr": {"Vzz_1e21_V_per_m2": null}, "Ta1": {"Vzz_1e21_V_per_m2": 1.98, "asymmetry": 0.18, "Vzz_axis": "along b", "isotope": "181Ta", "quadrupole_coupling_size_MHz": 152, "highest_NQR_line_MHz": 32.5}, "Ta2": {"Vzz_1e21_V_per_m2": -3.13, "asymmetry": 0.14, "Vzz_axis": "along b", "isotope": "181Ta", "quadrupole_coupling_size_MHz": 240, "highest_NQR_line_MHz": 51.3}, "Ta3": {"Vzz_1e21_V_per_m2": 17.3, "asymmetry": 0.33, "Vzz_axis": "towards a neighbouring Zr", "isotope": "181Ta", "quadrupole_coupling_size_MHz": 1328, "highest_NQR_line_MHz": 281}, "Ta4": {"Vzz_1e21_V_per_m2": -2.27, "asymmetry": 0.05, "Vzz_axis": "at 64° to its shortest bond (to Ta)", "isotope": "181Ta", "quadrupole_coupling_size_MHz": 174, "highest_NQR_line_MHz": 37.2}, "Ta5": {"Vzz_1e21_V_per_m2": 2.04, "asymmetry": 0.28, "Vzz_axis": "at 56° to its shortest bond (to Ta)", "isotope": "181Ta", "quadrupole_coupling_size_MHz": 157, "highest_NQR_line_MHz": 33.3}, "Ta6": {"Vzz_1e21_V_per_m2": 9.19, "asymmetry": 0.54, "Vzz_axis": "along its bonds to Ta and Zr", "isotope": "181Ta", "quadrupole_coupling_size_MHz": 704, "highest_NQR_line_MHz": 146}, "W": {"Vzz_1e21_V_per_m2": -2.13, "asymmetry": 0.68}}}, "ground_state": {"method": "r²SCAN", "program": "dft", "energy_above_hull_meV_per_atom": 54, "magnetic_order": "none"}, "notes_on_the_results": {"notes": ["In 10²¹ V/m², Vzz comes out as +0.56 (asymmetry 0.21) at Zr. That isn't given as a value, since it changes much with the k-points.", "At Ta1, a coarser mesh of k-points changes the gradient by 18%.", "At Ta2, a coarser mesh of k-points changes the gradient by 6%.", "At Ta4, a coarser mesh of k-points changes the gradient by 11%.", "At Ta5, a coarser mesh of k-points changes the gradient by 21%.", "By Löwdin's projections, Ta2's d orbitals hold 4.07 electrons, and dxy + dx²−y² − (dxz + dyz)/2 − dz² is −0.03, with z along the axis of Vzz; Ta3's d orbitals hold 4.11 electrons, and dxy + dx²−y² − (dxz + dyz)/2 − dz² is −0.01, with z along the axis of Vzz; Ta6's d orbitals hold 4.11 electrons, and dxy + dx²−y² − (dxz + dyz)/2 − dz² is +0.01, with z along the axis of Vzz. These counts move charge from anions to cations, so they compare only between sites with like neighbours, and to about 0.03 electron. A positive imbalance makes Vzz more positive, but uneven p orbitals, which aren't counted, often outweigh it.", "At W, a coarser mesh of k-points may change the gradient by up to a quarter, or by 0.04 × 10²¹ V/m² where it is small."]}, "run_times": {"this_property": ["r²SCAN single point with electric field gradients, 2 runs (16 atoms): 19 s (360 k-points) and 37 s (847 k-points) on 16 vCPUs (Intel Xeon).", "r²SCAN single point (16 atoms, 768 k-points): 48 s on 16 vCPUs (Intel Xeon).", "Together these used 28 vCPU-minutes."]}}